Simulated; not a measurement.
{"formula": "Nb2RuPdSn2", "space_group": "I-42d", "property": "surface energy and band edges", "of": {"face": "(0 0 1)", "terminations": ["RuPd, with Nb2Sn2 at 1.55 Å beneath it as cut", "Nb2Sn2, with RuPd at 1.55 Å beneath it as cut"]}, "method": {"name": "r²SCAN on a slab, with HSE06 for the band edges that are marked so", "program": "dft", "known_error": "In our tests on ten faces, ionisation energies were on average 0.4 eV off in HSE06 and 0.8 in r²SCAN, and up to 1.1 and 1.7 too low (MgO), and seven faces' affinities 0.3 and 0.4 eV off on average, and up to 0.9 and 1.2; the surface energy is untested."}, "notes": ["The band edges given are the crystal's own.", "The surface stress is rough: in our test on one face of a metal, it went from 0.8 to 1.9 N/m with the mesh and the thickness.", "The slab's two sides differ, so its energy and stress are their means, and any pair of numbers is in the order of the terminations.", "The slab is bare and stoichiometric. A learned potential (PET-OMat) chose its cut and starting positions, from which r²SCAN relaxed it, with its middle held. A reconstruction may have been missed.", "The values leave out spin–orbit coupling.", "The remaining notes are on the crystal's structure and ground state.", "In an intermetallic compound, boride, carbide or silicide of a transition metal, the gap in r²SCAN can be too wide as well as too narrow."], "caution": "Some of these results are doubtful; see the notes after them.", "values": {"mean_surface_energy_J_per_m2": 2.06, "ionisation_energy_eV": [4.35, 4.68], "electron_affinity_eV": [3.57, 3.91], "ionisation_energy_hse06_eV": [4.51, 4.84], "electron_affinity_hse06_eV": [3.52, 3.85], "work_function_eV": [3.86, 4.2], "mean_tensile_surface_stress_averaged_over_directions_N_per_m": 1.7, "outer_atoms_move_out_from_slab_middle_A": [{"Ru": -0.23, "Pd": -0.06}, {"Nb": -0.33, "Sn": 0.06}]}, "structure": {"cell": {"a": 6.203, "c": 12.373}, "sites": [["Nb", "8d", 0.2377, 0.25, 0.125], ["Ru", "4a", 0, 0, 0], ["Pd", "4b", 0, 0, 0.5], ["Sn", "8d", 0.7477, 0.25, 0.125]], "relaxed_in": "r²SCAN", "starting_structure": "a calculated one from the Open Quantum Materials Database", "slab": {"atoms": 36, "thickness_A": 18.6, "surface_cell": {"a": 6.2, "b": 6.2, "gamma": 90.0}}}, "ground_state": {"method": "r²SCAN", "program": "dft", "energy_above_hull_meV_per_atom": 2, "magnetic_order": "none"}, "notes_on_the_results": {"notes": ["Relaxing forms new Nb–Nb bonds of 2.78 Å.", "The slab has no gap, because its faces have states of their own or charge passes between them. Moments or a larger reconstruction could open a gap and lower the energy.", "The band edges in HSE06 rest on its gap for the crystal, of 0.99 eV. In our tests on eight semiconductors of Ru or Ir, HSE06's gaps were 0.3 eV wider than measured on average, and r²SCAN's were the nearer in six.", "HSE06 was run on a mesh that is coarse for a slab with no gap, so its band edges are less sure.", "The cut breaks 10.4 Nb–Sn (3.09 Å), 5.2 Nb–Pd (2.73 Å), 5.2 Nb–Ru (2.64 Å), 5.2 Pd–Sn (2.68 Å) and 5.2 Ru–Sn (2.69 Å) bonds per nm², for the two new faces together.", "Another cut of this face gives 2.08 J/m², as the mean of its two sides."]}, "run_times": {"this_property": ["The learned potential PET-OMat, first guess at the structure, which DFT may not use (12 atoms): 16 s on 4 vCPUs (Intel Xeon).", "The learned potential PET-OMat, screening and relaxations of candidate slabs, 3 runs (at most 128 atoms): from 35 s (1 face) to 10 min (12 faces) on 16 vCPUs, summing to 12 min.", "r²SCAN relaxation in a fixed cell, 12 runs (cell with vacuum): from 22 s (24 atoms, 16 k-points, 5 steps) to 4.6 min (72 atoms, 18 k-points, 7 steps) on 16 vCPUs, summing to 19 min.", "r²SCAN single point, 20 runs: from 17 s (36 atoms, 9 k-points, cell with vacuum) to 7.0 min (72 atoms, 45 k-points, cell with vacuum) on 16 vCPUs, summing to 35 min.", "r²SCAN single point, 2 runs: 43 s (24 atoms, 16 k-points, cell with vacuum) and 49 s (12 atoms, 150 k-points) on 4 vCPUs (Intel Xeon).", "r²SCAN single point with band energies (60 atoms, 64 k-points, bands at 20 k-points, cell with vacuum): 4.9 min on 16 vCPUs (Intel Xeon).", "r²SCAN single point with band energies (12 atoms, 75 k-points, bands at 1 k-point): 8 s on 4 vCPUs (Intel Xeon).", "HSE06 single point with band energies (12 atoms, 75 k-points, bands at 3 k-points): 33 s on 16 vCPUs (AMD EPYC).", "HSE06 single point, 4 runs (cell with vacuum): from 2.5 min (36 atoms, 9 k-points) to 11 min (48 atoms, 8 k-points) on 16 vCPUs, summing to 28 min.", "Together these used 27 vCPU-hours.", "These runs were for 4 cuts of its faces together."]}}